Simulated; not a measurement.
{"formula": "BaTeS2", "space_group": "Imm2", "property": "second-order optical susceptibility", "method": {"name": "r²SCAN perturbation theory to third order, for the electrons at low frequency with the ions held, on the structure from r²SCAN+rVV10", "program": "The DFT code, with our own scripts for the figures over directions", "known_error": "In our tests on CdTe, ZnGeP₂, GaAs and ZnO, whose gaps in r²SCAN are under 1.5 eV, the largest entries were 1.2, 1.2, 1.35 and 3.2 times those measured with infrared light (ZnO's by Zu et al., arXiv:2304.14532), and a smaller entry was far rougher."}, "notes": ["The response has local fields but no excitons, and keeps r²SCAN's own gap, which is about 1.2 eV on its k-mesh, though a mesh can miss the band edges.", "d is half of χ⁽²⁾, in Voigt's notation with x, y and z along a, b and c. Symmetry, and Kleinman's at low frequency, gives the entries that aren't listed, and all change sign in the inverted crystal.", "A powder's d is Kurtz and Perry's root mean square over orientations, which ignores phase matching. The largest d is a size, without its sign.", "The values leave out spin–orbit coupling.", "The remaining notes are on the crystal's structure and ground state.", "Without spin–orbit coupling, a narrow gap in r²SCAN+rVV10 of a compound of Sb, Te, Hg or Tl can be too wide as well as too narrow."], "caution": "The crystal's structure or ground state is in some doubt; see the notes after the results.", "structure": {"cell": {"a": 5.018, "b": 8.851, "c": 5.477}, "sites": [["Ba", "2a", 0, 0, 0], ["Te", "2b", 0, 0.5, 0.0164], ["S", "4d", 0, 0.3016, 0.3168]], "relaxed_in": "r²SCAN+rVV10", "starting_structure": "a calculated one from the Alexandria database"}, "values": {"powder_d_pm_per_V": 6.47, "largest_d_with_pump_and_harmonic_polarised_alike_pm_per_V": 15.2, "light_polarised_for_that_d": "along c", "d_pm_per_V": {"d33": -15.2, "d31": 2.86, "d32": -0.96}, "refractive_indices_for_light_polarised": {"along a": 2.273, "along b": 2.572, "along c": 2.324}, "miller_ratio_pm_per_V": 0.061}, "ground_state": {"method": "r²SCAN+rVV10", "program": "dft", "energy_above_hull_meV_per_atom": 62, "magnetic_order": "none"}, "notes_on_the_results": {"notes": ["Miller's ratio is the powder's d over the cube of the mean linear susceptibility. The run bounds its own numerical error at 0.16 pm/V in an entry of d.", "The remaining notes are on the crystal's structure and ground state.", "The crystal's relaxation moved far from the starting structure.", "The crystal's relaxation began in space group Cm with 4 atoms in the primitive cell, and ended within 0.03 Å of the higher symmetry of space group Imm2."]}, "run_times": {"this_property": ["r²SCAN DFPT Raman tensors and χ⁽²⁾ with their ground state (4 atoms, 5×5×5 k-mesh, 640-point k-mesh for the field's response in a reduced basis): 16 min on 16 vCPUs (Intel Xeon)."]}}